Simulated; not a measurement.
{"formula": "CdMnI4", "space_group": "C2/m", "property": "electric field gradients and quadrupole couplings", "method": {"name": "r²SCAN+U+rVV10 (U = 1.7 eV on Mn)", "program": "dft", "known_error": "In our tests on 74 crystals, none a known magnet or with a U, 83 quadrupole couplings lay typically 10% from the measured ones, but small ones can be far off, and in four salts with nearly degenerate d orbitals Fe's Mössbauer splittings were mostly 1.6 to 3 times too large."}, "notes": ["The gradients are for atoms at rest. Vzz is the tensor's principal value of largest size. A coupling is the size of eQVzz/h, for the isotope's tabulated quadrupole moment Q (Stone, IAEA, INDC(NDS)-0833, 2021). A site's number counts its element's sites in the structure's order.", "Spin–orbit coupling is left out, which can move the gradients at and beside I. In our tests it moved some heavy elements' by next to nothing, and Bi's in Bi₂Se₃ by over half.", "The gradients are those of the magnetic state, whose order, uneven filling of the orbitals or slight distortion can give a site a gradient or an asymmetry that the structure's symmetry forbids. Where it makes a site's atoms differ, the largest is given. An NQR line leaves out the hyperfine field of that order, which would split it.", "The remaining notes are on the crystal's structure and ground state.", "In our tests on five chlorides and bromides, the gap in r²SCAN with a U was up to 1.5 eV too narrow.", "With spin–orbit coupling a gap in r²SCAN+U+rVV10 is usually too narrow, so it needn't be nearer the real one than the gap without.", "r²SCAN+U+rVV10 can choose the wrong magnetic order, or give one to a crystal that really has none."], "caution": "Some of these results are doubtful; see the notes after them.", "values": {"sites": {"Cd": {"Vzz_1e21_V_per_m2": -0.44, "asymmetry": 0.94}, "Mn": {"Vzz_1e21_V_per_m2": 0.177, "asymmetry": 0.33, "isotope": "55Mn", "quadrupole_coupling_size_MHz": 1.41, "highest_NQR_line_MHz": 0.415}, "I1": {"Vzz_1e21_V_per_m2": -5.83, "asymmetry": 0.38, "Vzz_axis": "at 50° to its shortest bond (to Mn)", "isotope": "127I", "quadrupole_coupling_size_MHz": 97.0, "highest_NQR_line_MHz": 28.3}, "I2": {"Vzz_1e21_V_per_m2": -5.43, "asymmetry": 0.09, "Vzz_axis": "at 32° to its shortest bond (to Mn)", "isotope": "127I", "quadrupole_coupling_size_MHz": 90.3, "highest_NQR_line_MHz": 27.0}}}, "structure": {"cell": {"a": 15.557, "b": 4.194, "c": 7.28, "beta": 117.92}, "sites": [["Cd", "2a", 0, 0, 0], ["Mn", "2d", 0, 0.5, 0.5], ["I", "4i", 0.1225, 0, 0.7827], ["I", "4i", 0.3761, 0, 0.7031]], "relaxed_in": "r²SCAN+U+rVV10 (U = 1.7 eV on Mn)", "starting_structure": "a calculated one, made by putting other elements into a structure from the Materials Project or the Crystallography Open Database and relaxing it with the learned potential PET-OMat"}, "ground_state": {"method": "r²SCAN+U+rVV10", "program": "dft", "energy_above_hull_meV_per_atom": 3, "magnetic_order": "antiferromagnetic"}, "notes_on_the_results": {"notes": ["By Löwdin's projections, I1's p orbital along the axis of Vzz holds 1.86 electrons, and the two across it 1.83 each on average; I2's p orbital along the axis of Vzz holds 1.86 electrons, and the two across it 1.83 each on average. These counts move charge from anions to cations, so they compare only between sites with like neighbours, and to about 0.03 electron. In our tests an imbalance of under 0.2 electron followed the gradient poorly.", "Where the asymmetry is near 1, Vzz's sign and axis say little."]}, "run_times": {"this_property": ["r²SCAN+U+rVV10 single point with electric field gradients (12 atoms, 120 k-points, spin-polarised): 56 s on 16 vCPUs (Intel Xeon).", "r²SCAN+U+rVV10 single point (12 atoms, 120 k-points, spin-polarised): 60 s on 16 vCPUs (Intel Xeon).", "Together these used 31 vCPU-minutes."]}}